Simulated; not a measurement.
{"formula": "AgGaS2", "space_group": "Pna2_1", "property": "Pockels effect", "method": {"name": "r²SCAN perturbation theory for χ⁽²⁾, the Raman tensors, the Born charges and the vibrations at Γ, in a clamped cell at 0 K and at low optical frequency", "program": "The DFT code, with our own scripts for combining those by Veithen, Gonze and Ghosez's formula", "known_error": "In our tests on ten bulk crystals with gaps over 1.5 eV in r²SCAN, a main entry was typically 16% from the measured one and 0.6 to 1.3 times it, but three or four times off against films of AlN and GaN, and other entries were rougher."}, "notes": ["r is in Voigt's notation, with x, y and z along a, b and c. Symmetry gives the entries that aren't listed, and all change sign in the inverted crystal.", "Each largest value is over all polarisations of the light and directions of the field. The field's sense, which isn't given, is the one that makes r positive, and its parts' signs follow that.", "A field E changes the refractive index n by −n³rE/2.", "The remaining notes are on the crystal's structure and ground state.", "r²SCAN puts Cu's and Ag's filled d levels too high, so such a compound's gap is typically 0.6 to 1.1 eV too narrow, and can close."], "structure": {"cell": {"a": 6.631, "b": 8.043, "c": 6.478}, "sites": [["Ag", "4a", 0.0856, 0.1263, 0], ["Ga", "4a", 0.0689, 0.6261, 0.008], ["S", "4a", 0.0589, 0.6083, 0.6545], ["S", "4a", 0.1001, 0.1404, 0.6097]], "relaxed_in": "r²SCAN", "starting_structure": "a guess, made by putting other elements into another crystal's structure, and relaxing or resizing it with learned potentials"}, "values": {"largest_r_pm_per_V": 3.31, "largest_n3r_pm_per_V": 52.0, "largest_n3r_over_the_permittivity_along_the_field_pm_per_V": 5.74, "of_the_largest_r": {"light_polarised": "along c", "field": "along c", "electrons_part_pm_per_V": 2.01, "ions_part_pm_per_V": 1.29, "clamped_permittivity_along_the_field": 9.05, "vibrations_that_give_most": [{"frequency_cm-1": 220, "part_pm_per_V": 1.1, "kinetic_energy": "84% on S"}, {"frequency_cm-1": 306, "part_pm_per_V": 0.39, "kinetic_energy": "63% on S and 36% on Ga"}, {"frequency_cm-1": 284, "part_pm_per_V": -0.26, "kinetic_energy": "99% on S"}]}, "r_pm_per_V": {"r33": 3.31, "r13": -1.7, "r23": -1.65, "r51": -1.57, "r42": -1.43}, "electrons_parts_pm_per_V": {"r33": 2.01, "r13": -0.8, "r23": -0.74, "r51": -0.76, "r42": -0.72}, "ions_parts_pm_per_V": {"r33": 1.29, "r13": -0.9, "r23": -0.91, "r51": -0.8, "r42": -0.71}, "refractive_indices_for_light_polarised": {"along a": 2.452, "along b": 2.473, "along c": 2.505}}, "measured": ["Measured on AgGaS2 (I-42d): refractive index 2.5748 (at 600 nm, in the basal plane, prism).", "Measured on AgGaS2 (I-42d): refractive index 2.3637 (at 2000 nm, along c).", "Measured on AgGaS2 (I-42d): refractive index 2.4549 (at 1045 nm, in the basal plane).", "Measured on AgGaS2 (tetragonal (-42m), I-42d): refractive index 2.507 (at 633 nm, along c).", "Measured on AgGaS2 (I-42d): refractive index 2.4164 (at 2000 nm, in the basal plane, prism).", "Measured on AgGaS2 (I-42d): refractive index 2.62 (single crystal, at 530 nm, along c, 293 K)."], "ground_state": {"method": "r²SCAN", "program": "dft", "energy_above_hull_meV_per_atom": 0, "magnetic_order": "none"}, "notes_on_the_results": {"notes": ["The electrons' response keeps r²SCAN's own gap, which is about 1.7 eV on its k-mesh, though a mesh can miss the band edges. The cell is clamped, as above its acoustic resonances, so the part that a piezoelectric strain adds is left out.", "The product n³r is largest for about the same light and field as r.", "The ratio of n³r to the clamped permittivity along the field is largest for about the same light and field as r."]}, "run_times": {"this_property": ["r²SCAN DFPT Raman tensors and χ⁽²⁾ with their ground state (16 atoms, 48 k-points, 245-point k-mesh for the density and further k-points of its own for the field's response): 15 min on 16 vCPUs (Intel Xeon).", "r²SCAN DFPT Γ-point phonons, permittivity and Born charges with their ground state (16 atoms, 48 k-points, further k-points of its own for the field's response): 1.9 min on 16 vCPUs (AMD EPYC).", "Together these used 4.5 vCPU-hours."]}}